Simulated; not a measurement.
{"material": "amorphous AlN", "defect": "N vacancy", "method": "These results are calculated by density functional theory, in the hybrid HSE06 unless a key names another functional. The film is modelled by 6 periodic cells, with no surface, which were chosen from 12 for a low energy and a wide gap. First the learned potential PET-MAD-S 1.6 quenched them from the melt at about 100 K/ps, with springs to keep hot anions from pairing. r²SCAN then aged each by keeping whichever of over 100 local disturbances lowered it, and r²SCAN+rVV10 relaxed it to zero stress. Plain r²SCAN then relaxed its atoms once more. Each site is a random N atom of a cell. The film only relaxes about the defect, and isn't melted or annealed with it. The search can move the defect by a bond or more, and to another place at each charge. Our plane-wave PAW DFT code relaxed each charge at fixed volume and spin, first in r²SCAN (500 eV) from distorted starts and from the neighbouring charges' structures, and then in HSE06 (450 eV) from the best of those, at the k-point (¼, ¼, ¼), with Γ too for the band edges. Spin–orbit coupling and zero-point motion are left out. Charged cells have Kumagai and Oba's correction, and vertical levels that of Gake et al., both in our own code, with the film's dielectric constants from perturbation theory in r²SCAN, at Γ in one to three of its cells.", "known_error": "In our tests, mostly on vacancies, H and main-group guests in oxides and nitrides, a site's thermodynamic level in HSE06 moved by 0.05 eV in VASP at the same structures (root mean square), by 0.2 in a cell four times as large, and by 0.2 with 60% more starts, which moved a mean of six sites by 0.1. Most hardly moved, and a few by 1 eV or more. Those starts moved HSE06's vertical levels by 0.4 eV, and formation energies in both HSE06 and r²SCAN by 0.2, apart from two sites in Si₃N₄. Where we compared them, HSE06's gaps of such cells lay from about 1.5 eV under measured ones (SiO₂ and AlN) to about 1 over (Nb₂O₅), so whether a level near an edge is in a real film's gap isn't settled.", "check_against_measurements": "We found no measured level of an identified defect in an amorphous nitride. In HSE06, eleven vertical levels in amorphous oxides were 0.9 eV from measured absorption, photoemission and detrapping energies (root mean square), which misses our bar of 0.6, though an absorption also has the attraction that these leave out. The error in a change was 1.2 eV, against 2.1 for predicting none. HSE06's thermodynamic levels in two silicate glasses failed against redox potentials in melts: under 80% of pairs were in order, and changes were worse than predicting none. A melt compensates each charge and these cells don't, and the errors follow the defect's charge, by about 1 eV for each unit.", "definitions": "A level is the Fermi level at which two relaxed charges are equal in energy, whatever barrier lies between them. A vertical level keeps the atoms of its first charge, and has no attraction between electron and hole. Each method's edges are its own highest filled and lowest empty levels of the same cell with nothing added. They can be tail states, and they and the film's own traps can lie on the miscoordinated atoms that a fast quench leaves. U is the level at which a charge gains an electron less that at which it loses one. It is given only at sites where every carrier is on or beside the defect, so its mean needn't be the difference of the mean levels. A carrier counts as spread if under about half of it lies in a sphere of 15 atoms' volume. So small a cell can't hold a shallow, hydrogen-like state. A state with no unpaired electron is spin-restricted. Each method has its own state of each charge, which is the lowest that it found, except that one with a spread carrier has to be 0.7 eV lower to count, and one with a carrier trapped elsewhere 0.5 eV. Charges that weren't tried can be lower, as the film itself can trap further carriers. A bond is any contact within 0.45 Å of the covalent radii's sum that no third atom bridges at over 80°. Formation energies have the Fermi level at the method's own valence edge, and exchange atoms with N₂ molecules. They leave out what the glass itself gained, where undoing the defect shows a gain. That as first relaxed is of the vacancy where it was made, with no search. An atom's spin or share is that in its Voronoi cell.", "charges_tried": ["+3", "+2", "+1", "0", "−1"], "site": "3 of 6", "place_angstrom": [7.19, 8.9, 9.14], "bonds_of_the_N_that_was_there_in_r2scan": "Al at 1.79, Al at 1.83, Al at 1.86, Al at 1.86 Å", "the_host_cells_atoms_by_number_of_bonds_in_r2scan": {"Al": {"4": 52, "5": 2}, "N": {"3": 3, "4": 48, "5": 3}}, "structure_before_relaxing_made_from_the_r2scan_host": {"lattice_angstrom": [[10.705, 0.008, -0.05], [0.007, 10.596, -0.036], [-0.052, -0.034, 10.426]], "positions_angstrom": {"Al1": [0.18, 5.6, 6.19], "Al2": [9.74, 8.95, 0.03], "Al3": [0.81, 7.41, 4.49], "Al4": [8.64, 6.79, 5.51], "Al5": [7.85, 10.58, 8.71], "Al6": [9.98, 5.23, 3.28], "Al7": [3.62, 3.82, 0.92], "Al8": [7.0, 4.4, 2.62], "Al9": [1.84, 9.58, 0.05], "Al10": [10.07, 8.92, 7.12], "Al11": [5.59, 8.86, 8.34], "Al12": [6.46, 2.64, 7.84], "Al13": [5.96, 7.33, 3.9], "Al14": [3.19, 8.7, 2.7], "Al15": [0.47, 6.68, 9.17], "Al16": [4.3, 9.15, 5.43], "Al17": [2.91, 1.41, 4.51], "Al18": [7.41, 5.04, 7.98], "Al19": [2.12, 4.31, 3.84], "Al20": [-0.01, 2.29, 3.28], "Al21": [10.33, 1.39, 9.77], "Al22": [5.8, 7.03, 6.64], "Al23": [6.03, 1.78, 0.34], "Al24": [1.86, 9.56, 5.66], "Al25": [9.73, 3.55, 8.34], "Al26": [4.44, 5.4, 8.62], "Al27": [6.27, 4.8, 10.29], "Al28": [8.94, 8.24, 2.96], "Al29": [2.64, 1.92, 9.81], "Al30": [7.32, 9.58, 5.58], "Al31": [3.19, 8.3, 8.06], "Al32": [1.85, 4.06, 8.41], "Al33": [8.57, 0.94, 3.85], "Al34": [0.53, 4.23, 0.77], "Al35": [9.81, 0.95, 6.47], "Al36": [3.13, 6.24, 6.01], "Al37": [1.28, 0.94, 7.89], "Al38": [5.68, 10.45, 3.06], "Al39": [5.76, 1.91, 4.73], "Al40": [8.4, 3.54, 5.39], "Al41": [3.64, 7.24, 0.07], "Al42": [3.62, 3.23, 6.63], "Al43": [4.62, 9.96, 0.2], "Al44": [8.93, 6.2, 0.75], "Al45": [4.25, 5.97, 2.02], "Al46": [0.58, 10.03, 2.76], "Al47": [4.13, 0.78, 7.37], "Al48": [8.62, 3.26, 1.11], "Al49": [0.91, 7.22, 1.64], "Al50": [5.06, 4.71, 4.13], "Al51": [3.23, 1.11, 2.06], "Al52": [6.83, 8.67, 0.51], "Al53": [8.11, 7.39, 8.66], "Al54": [8.48, 0.32, 1.46], "N55": [9.85, 3.17, 10.23], "N56": [0.58, 10.27, 6.71], "N57": [6.72, 3.4, 0.99], "N58": [0.59, 3.99, 2.74], "N59": [9.0, 1.91, 2.27], "N60": [4.45, 5.41, 0.15], "N61": [7.79, 5.81, 9.69], "N62": [6.46, 10.6, 1.27], "N63": [4.9, 6.19, 5.27], "N64": [6.61, 1.32, 9.07], "N65": [4.46, 1.24, 3.45], "N66": [10.4, 7.02, 3.04], "N67": [0.54, 9.0, 1.15], "N68": [2.75, 3.11, 5.08], "N69": [5.2, 2.13, 6.54], "N70": [2.11, 7.81, 9.44], "N71": [4.82, 8.82, 3.64], "N72": [5.82, 8.92, 6.45], "N73": [8.43, 8.01, 1.15], "N74": [1.66, 8.97, 3.89], "N75": [5.11, 8.23, 0.43], "N76": [7.69, 7.96, 4.39], "N77": [6.9, 0.4, 4.43], "N78": [9.37, 5.09, 5.05], "N79": [5.91, 5.89, 2.78], "N80": [3.18, 10.01, 1.32], "N81": [4.1, 2.0, 0.57], "N82": [2.02, 3.67, 10.25], "N83": [10.42, 1.91, 7.93], "N84": [4.74, 7.16, 8.19], "N85": [9.12, 0.07, 10.19], "N86": [3.3, 0.11, 5.81], "N87": [2.81, 7.11, 1.82], "N88": [0.28, 5.02, 7.99], "N89": [6.64, 3.56, 4.31], "N90": [1.51, 1.14, 3.07], "N91": [8.14, 3.51, 7.27], "N92": [2.87, 8.1, 6.28], "N93": [10.35, 7.49, 5.97], "N94": [7.57, 6.6, 7.03], "N95": [9.39, 10.05, 2.99], "N96": [3.17, 4.89, 7.42], "N97": [8.66, 4.9, 2.04], "N98": [3.66, 4.38, 2.74], "N99": [1.35, 0.59, 9.76], "N100": [5.85, 4.27, 8.54], "N101": [9.58, 2.03, 4.94], "N102": [4.12, 9.98, 8.68], "N103": [2.76, 2.12, 7.95], "N104": [9.89, 8.01, 8.79], "N105": [0.11, 6.04, 0.43], "N106": [8.57, 10.18, 6.89], "N107": [1.65, 5.79, 4.98]}}, "gap_in_hse06_ev": 3.42, "gap_in_r2scan_ev": 2.65, "levels": [{"charges": "+3/+2", "above_valence_edge_in_hse06_ev": 0.34, "below_conduction_edge_in_hse06_ev": 3.08, "above_valence_edge_in_r2scan_ev": -0.33}, {"charges": "+2/+1", "above_valence_edge_in_hse06_ev": 0.53, "below_conduction_edge_in_hse06_ev": 2.9, "above_valence_edge_in_r2scan_ev": 0.02}, {"charges": "+1/0", "above_valence_edge_in_hse06_ev": 3.53, "below_conduction_edge_in_hse06_ev": -0.11, "above_valence_edge_in_r2scan_ev": 2.88, "notes_on_hse06": ["Here it lies above the conduction edge, so charge 0 is at best metastable."]}, {"charges": "0/−1", "above_valence_edge_in_hse06_ev": 2.4, "below_conduction_edge_in_hse06_ev": 1.03, "above_valence_edge_in_r2scan_ev": 1.89, "notes_on_hse06": ["Here a carrier lies mainly on the film's atoms beyond the defect's first neighbours at charge −1, in a trap that the film has anyway or that the defect made, or the defect has moved."]}, {"charges": "+1/−1", "above_valence_edge_in_hse06_ev": 2.97, "below_conduction_edge_in_hse06_ev": 0.46, "above_valence_edge_in_r2scan_ev": 2.38, "notes_on_hse06": ["Here a carrier lies mainly on the film's atoms beyond the defect's first neighbours at charge −1, in a trap that the film has anyway or that the defect made, or the defect has moved."]}], "vertical_levels": [{"from_charge": "+3", "to_charge": "+2", "above_valence_edge_in_hse06_ev": 1.82, "below_conduction_edge_in_hse06_ev": 1.61}, {"from_charge": "+2", "to_charge": "+3", "above_valence_edge_in_hse06_ev": -0.85, "below_conduction_edge_in_hse06_ev": 4.27, "notes_on_hse06": ["Here it lies within the valence band."]}, {"from_charge": "+2", "to_charge": "+1", "above_valence_edge_in_hse06_ev": 1.63, "below_conduction_edge_in_hse06_ev": 1.79}, {"from_charge": "+1", "to_charge": "+2", "above_valence_edge_in_hse06_ev": -0.39, "below_conduction_edge_in_hse06_ev": 3.81, "notes_on_hse06": ["Here it lies within the valence band."]}, {"from_charge": "0", "to_charge": "+1", "above_valence_edge_in_hse06_ev": 2.7, "below_conduction_edge_in_hse06_ev": 0.72}], "u_by_charge_in_hse06_ev": {"+2": 0.19, "+1": 3.0}, "neutral_formation_energy_as_first_relaxed_in_hse06_ev": 4.82, "neutral_formation_energy_as_first_relaxed_in_r2scan_ev": 5.06, "states_in_hse06": [{"charge": "+3", "unpaired_electrons": 0, "lowest_of_the_charges_tried_at_fermi_levels": "below 0.34 eV", "formation_energy_in_hse06_ev": 0.03, "formation_energy_in_r2scan_ev": 2.14, "correction_included_in_hse06_ev": 1.28, "unpaired_electrons_tried_in_either_method": [0], "starts": {"HSE06": 1, "r²SCAN": 10}, "largest_force_ev_per_angstrom": 0.012, "relaxed_positions_of_atoms_that_moved_over_0.15_angstrom": {"Al5": [8.18, 11.03, 8.6], "Al8": [6.92, 4.54, 2.63], "Al11": [5.43, 8.78, 8.41], "Al18": [7.29, 4.98, 7.9], "Al21": [10.31, 1.38, 9.97], "Al37": [1.14, 0.91, 7.98], "Al41": [3.74, 7.32, -0.05], "Al43": [4.95, 10.03, 0.27], "Al44": [9.08, 6.16, 0.86], "Al50": [4.75, 4.36, 4.32], "Al52": [6.75, 7.4, 0.82], "Al53": [8.32, 7.13, 8.64], "Al54": [8.33, 0.25, 1.44], "N61": [7.64, 5.94, 9.86], "N62": [6.39, 10.81, 1.33], "N63": [4.93, 6.15, 5.13], "N68": [3.18, 3.3, 4.95], "N75": [5.49, 8.32, -0.13], "N79": [6.08, 6.32, 2.29], "N80": [3.38, 9.99, 1.26], "N83": [10.12, 1.71, 8.06], "N84": [4.63, 7.12, 8.05], "N87": [2.94, 7.24, 1.72], "N103": [2.59, 2.14, 7.9]}}, {"charge": "+2", "unpaired_electrons": 1, "carriers": "on or beside the defect", "lowest_of_the_charges_tried_at_fermi_levels": "above 0.34 eV and below 0.53 eV", "formation_energy_in_hse06_ev": 0.37, "formation_energy_in_r2scan_ev": 1.81, "correction_included_in_hse06_ev": 0.52, "atoms_with_most_spin": [{"atom": "Al53", "spin": 0.27, "from_where_the_vacancy_was_made_angstrom": 1.8, "bonds": "N at 1.84, N at 1.86, N at 1.91 Å"}, {"atom": "Al11", "spin": 0.23, "from_where_the_vacancy_was_made_angstrom": 1.7, "bonds": "N at 1.89, N at 1.90, N at 2.01, N at 2.03 Å"}, {"atom": "Al5", "spin": 0.1, "from_where_the_vacancy_was_made_angstrom": 2.0, "bonds": "N at 1.81, N at 1.86, N at 1.93 Å"}], "unpaired_electrons_tried_in_either_method": [1], "starts": {"HSE06": 1, "r²SCAN": 23}, "largest_force_ev_per_angstrom": 0.009, "relaxed_positions_of_atoms_that_moved_over_0.15_angstrom": {"Al5": [7.91, 10.74, 8.66], "Al11": [5.58, 8.73, 8.49], "Al43": [4.9, 9.99, 0.26], "Al50": [4.75, 4.36, 4.32], "Al52": [6.72, 7.39, 0.85], "Al54": [8.33, 0.26, 1.43], "N61": [7.6, 5.97, 9.84], "N62": [6.38, 10.79, 1.32], "N63": [4.92, 6.14, 5.12], "N68": [3.18, 3.29, 4.97], "N75": [5.36, 8.25, 0.01], "N79": [6.07, 6.29, 2.31], "N80": [3.33, 9.99, 1.28]}}, {"charge": "+1", "unpaired_electrons": 0, "carriers": "on or beside the defect", "lowest_of_the_charges_tried_at_fermi_levels": "above 0.53 eV and below 2.97 eV", "formation_energy_in_hse06_ev": 0.9, "formation_energy_in_r2scan_ev": 1.84, "correction_included_in_hse06_ev": 0.07, "shortest_new_or_shortened_unbridged_contacts_between_the_films_cations": ["Al11–Al53 at 2.64 Å", "Al5–Al11 at 2.78 Å"], "unpaired_electrons_tried_in_either_method": [0, 2], "starts": {"HSE06": 1, "r²SCAN": 35}, "largest_force_ev_per_angstrom": 0.022, "relaxed_positions_of_atoms_that_moved_over_0.15_angstrom": {"Al11": [5.67, 8.72, 8.54], "Al43": [4.88, 9.96, 0.27], "Al50": [4.76, 4.36, 4.32], "Al52": [6.7, 7.39, 0.84], "Al53": [8.02, 7.53, 8.65], "Al54": [8.33, 0.26, 1.42], "N61": [7.58, 6.0, 9.84], "N62": [6.37, 10.78, 1.31], "N63": [4.92, 6.14, 5.12], "N68": [3.19, 3.29, 4.98], "N75": [5.28, 8.2, 0.1], "N79": [6.08, 6.27, 2.32]}}, {"charge": "0", "unpaired_electrons": 1, "carriers": "on or beside the defect", "formation_energy_in_hse06_ev": 4.43, "formation_energy_in_r2scan_ev": 4.71, "shortest_new_or_shortened_unbridged_contacts_between_the_films_cations": ["Al11–Al53 at 2.59 Å", "Al5–Al11 at 2.61 Å"], "atoms_with_most_spin": [{"atom": "Al11", "spin": 0.21, "from_where_the_vacancy_was_made_angstrom": 1.5, "bonds": "N at 1.98, N at 2.03, N at 2.13, N at 2.15, Al at 2.58, Al at 2.61 Å"}, {"atom": "Al53", "spin": 0.18, "from_where_the_vacancy_was_made_angstrom": 1.7, "bonds": "N at 1.90, N at 1.92, N at 2.01, Al at 2.58 Å"}, {"atom": "Al5", "spin": 0.17, "from_where_the_vacancy_was_made_angstrom": 1.7, "bonds": "N at 1.85, N at 1.94, N at 2.08, Al at 2.61 Å"}], "other_minima": [{"uncorrected_energy_over_this_in_hse06_ev": -0.29, "unpaired_electrons": 1, "carriers": "some trapped elsewhere in the film"}, {"uncorrected_energy_over_this_in_hse06_ev": 0.39, "unpaired_electrons": 1}], "unpaired_electrons_tried_in_either_method": [1], "starts": {"HSE06": 3, "r²SCAN": 32}, "largest_force_ev_per_angstrom": 0.043, "relaxed_positions_of_atoms_that_moved_over_0.15_angstrom": {"Al5": [7.64, 10.54, 8.76], "Al8": [6.93, 4.54, 2.64], "Al11": [5.75, 8.75, 8.58], "Al43": [4.9, 9.97, 0.24], "Al50": [4.76, 4.37, 4.33], "Al52": [6.7, 7.38, 0.81], "Al54": [8.32, 0.26, 1.42], "N61": [7.62, 5.9, 9.84], "N62": [6.37, 10.8, 1.33], "N64": [6.67, 1.48, 9.21], "N68": [3.19, 3.29, 4.99], "N75": [5.26, 8.2, 0.13], "N79": [6.08, 6.28, 2.33]}}, {"charge": "−1", "unpaired_electrons": 0, "carriers": "some trapped elsewhere in the film", "lowest_of_the_charges_tried_at_fermi_levels": "above 2.97 eV", "formation_energy_in_hse06_ev": 6.83, "formation_energy_in_r2scan_ev": 6.6, "correction_included_in_hse06_ev": 0.43, "shortest_new_or_shortened_unbridged_contacts_between_the_films_cations": ["Al18–Al25 at 2.45 Å", "Al5–Al11 at 2.73 Å", "Al11–Al53 at 2.76 Å"], "trapped_pairs": [{"what": "a pair of electrons", "mainly_on": [{"atom": "Al25", "share": 0.26, "from_where_the_vacancy_was_made_angstrom": 5.7, "bonds": "N at 1.92, N at 1.93, N at 2.00, Al at 2.45 Å"}, {"atom": "Al18", "share": 0.24, "from_where_the_vacancy_was_made_angstrom": 4.6, "bonds": "N at 1.90, N at 1.91, N at 1.97, Al at 2.45 Å"}, {"atom": "N91", "share": 0.13, "from_where_the_vacancy_was_made_angstrom": 5.2, "bonds": "Al at 1.82, Al at 1.85, Al at 1.92, Al at 1.97 Å"}]}], "other_minima": [{"uncorrected_energy_over_this_in_hse06_ev": 0.7, "unpaired_electrons": 0, "carriers": "on or beside the defect"}], "unpaired_electrons_tried_in_either_method": [0], "starts": {"HSE06": 4, "r²SCAN": 33}, "largest_force_ev_per_angstrom": 0.043, "relaxed_positions_of_atoms_that_moved_over_0.15_angstrom": {"Al5": [7.73, 10.47, 8.72], "Al8": [6.85, 4.56, 2.54], "Al11": [5.66, 8.7, 8.53], "Al12": [6.33, 2.45, 7.77], "Al18": [7.69, 4.61, 7.65], "Al25": [9.79, 3.82, 8.63], "Al26": [4.56, 5.34, 8.54], "Al27": [6.35, 4.72, 10.15], "Al35": [9.15, 1.55, 6.64], "Al37": [1.07, 0.98, 7.92], "Al40": [8.27, 3.52, 5.06], "Al43": [4.85, 9.98, 0.24], "Al44": [9.0, 6.22, 0.88], "Al47": [4.0, 0.68, 7.37], "Al50": [4.73, 4.35, 4.27], "Al52": [6.69, 7.41, 0.85], "Al53": [8.01, 7.26, 8.66], "Al54": [8.3, 0.22, 1.45], "N55": [9.91, 3.17, 10.43], "N56": [0.74, 10.08, 6.98], "N61": [7.49, 6.15, 10.09], "N62": [6.35, 10.78, 1.31], "N63": [4.91, 6.1, 5.12], "N68": [3.13, 3.27, 4.92], "N69": [5.06, 2.01, 6.53], "N75": [5.26, 8.23, 0.1], "N79": [6.05, 6.31, 2.35], "N83": [10.27, 2.05, 8.02], "N88": [0.45, 5.13, 8.05], "N89": [6.48, 3.61, 4.14], "N91": [7.77, 2.89, 6.7], "N94": [7.53, 6.41, 7.04], "N100": [6.0, 4.2, 8.42]}}]}